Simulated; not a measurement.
{"formula": "SrAg(SO4)2", "space_group": "P-1", "property": "band gap", "method": {"name": "HSE06, without phonons or spin–orbit coupling", "program": "dft", "known_error": "We have no test on such magnets, and in our tests on 44 magnetic insulators of 3d metals HSE06 missed the measured gap by 0.7 eV on average."}, "notes": ["Whether the gap is direct is judged in the zone of the magnetic cell, which is twice as large as the crystal's primitive cell and folds its bands.", "The remaining notes are on the crystal's structure and ground state.", "r²SCAN can choose the wrong magnetic order, or give one to a crystal that really has none."], "structure": {"cell": {"a": 4.86, "b": 4.902, "c": 7.67, "alpha": 86.89, "beta": 72.55, "gamma": 61.07}, "sites": [["Ag", "1a", 0, 0, 0], ["Sr", "1g", 0, 0.5, 0.5], ["S", "2i", 0.4685, 0.7745, 0.2574], ["O", "2i", 0.1925, 0.262, 0.8062], ["O", "2i", 0.2379, 0.0548, 0.1863], ["O", "2i", 0.3502, 0.833, 0.4609], ["O", "2i", 0.4726, 0.4914, 0.2024]], "relaxed_in": "r²SCAN", "starting_structure": "a calculated one from the Alexandria database"}, "values": {"band_gap_eV": 2.1, "gap_type": "indirect", "least_direct_gap_eV": 2.15, "sizes_of_the_largest_moments_within_atomic_spheres_μB": {"Ag": 0.57}}, "ground_state": {"method": "r²SCAN", "program": "dft", "energy_above_hull_meV_per_atom": 36, "band_gap_eV": 0.8, "magnetic_order": "antiferromagnetic"}, "notes_on_the_results": {"notes": ["The remaining notes are on the crystal's structure and ground state.", "The crystal's relaxation began in space group R-3 with 12 atoms in the primitive cell, and didn't keep that symmetry."]}, "run_times": {"this_property": ["HSE06 single point with band energies (24 atoms, 30 k-points, bands at 7 k-points, spin-polarised): 75 s on 16 vCPUs (AMD EPYC)."]}}